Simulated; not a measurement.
{"formula": "La11Mg9Ag4", "space_group": "Cmmm", "property": "Bader charges", "method": {"name": "r²SCAN, with Bader's analysis of the density", "program": "our DFT code", "known_error": "In our tests on over 100 crystals, our DFT code's and VASP's mean charges of an element differed by 0.01 e in the median, and by about 0.3 e at most, in perchlorates, where our DFT code's match a calculation with all the electrons."}, "notes": ["Sites are numbered by element in the order of the structure's list, and are given only where an element's atoms differ by 0.05 e or more.", "A Bader charge is not an oxidation state: in a salt it's usually smaller, and in an alloy it also counts how the atoms share the space.", "Our own script averages the atoms' charges, and gives any maximum of the density on a bond between two like atoms of a non-metal or metalloid to those atoms.", "Electrons between the atoms, as in an electride, count as an atom's unless the density has a maximum there."], "caution": "The crystal's structure or ground state is in some doubt; see the notes after the results.", "structure": {"cell": {"a": 15.633, "b": 23.576, "c": 3.871}, "sites": [["La", "2a", 0, 0, 0], ["La", "4g", 0.2983, 0, 0], ["La", "4i", 0, 0.1615, 0], ["La", "4i", 0, 0.371, 0], ["La", "8p", 0.2342, 0.1773, 0], ["Mg", "2c", 0.5, 0, 0.5], ["Mg", "8q", 0.1017, 0.266, 0.5], ["Mg", "8q", 0.1437, 0.0724, 0.5], ["Ag", "8q", 0.1543, 0.3991, 0.5]], "relaxed_in": "r²SCAN", "starting_structure": "a calculated one from the Alexandria database"}, "values": {"mean_charges_e": {"La": 0.84, "Mg": -0.2, "Ag": -1.87}, "charges_of_unlike_sites_e": {"La1": 0.56, "La2": 1.18, "La3": 0.66, "La4": 1.14, "La5": 0.7, "Mg1": 0.41, "Mg2": -0.29, "Mg3": -0.27}, "mean_basin_volumes_Å3": {"La": 30.4, "Mg": 26.3, "Ag": 35.8}}, "ground_state": {"method": "r²SCAN", "program": "our DFT code", "energy_above_hull_meV_per_atom": 12, "magnetic_order": "ferromagnetic", "kind_of_order_is_decided_in_this_method": false}, "notes_on_the_results": {"notes": ["The remaining notes are on the crystal's structure and ground state.", "The magnetic order is undecided, since the lowest states are too close to rank with confidence. DFT often gives a metal weak moments that the real one lacks, so this one's may not be real."]}, "run_times": {"this_property": ["Our DFT code, r²SCAN single point with Bader charges (24 atoms, 168 k-points, spin-polarised): 2.2 min on 16 vCPUs (AMD EPYC)."]}}